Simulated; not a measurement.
{"formula": "Tl2AgPdCl6", "space_group": "I4/m", "property": "band gap", "method": {"name": "HSE06, without phonons or spin–orbit coupling", "program": "our DFT code", "known_error": "In our tests HSE06 and r²SCAN disagreed on which magnets are half-metals, as on Co₂MnSi and Co₂FeSi, and we have no test of one spin's gap against measurement."}, "notes": ["HSE06 exaggerates a metal's splitting of the spins, and can make a half-metal of one that really has no such gap, or no moments.", "The calculation keeps the crystal's symmetry, so it could miss a gap that needs orbitals or charges to order, or atoms to pair.", "Spin–orbit coupling, which is left out, can open a gap in a partly filled 4d or 5d shell.", "The remaining notes are on the crystal's structure and ground state.", "Without a U, r²SCAN+rVV10 can turn an insulating oxide or halide with moments into a metal.", "r²SCAN+rVV10 can give a metal moments that are too large, or that the real one lacks, and can choose the wrong order."], "structure": {"cell": {"a": 7.002, "c": 9.989}, "sites": [["Tl", "4d", 0, 0.5, 0.25], ["Ag", "2a", 0, 0, 0], ["Pd", "2b", 0, 0, 0.5], ["Cl", "4e", 0, 0, 0.2582], ["Cl", "8h", 0.2346, 0.2804, 0]], "relaxed_in": "r²SCAN+rVV10", "starting_structure": "a calculated one from the Open Quantum Materials Database"}, "values": {"band_gap_eV": 0.0, "gap_of_one_spin_eV": 1.62, "sizes_of_the_largest_moments_within_atomic_spheres_μB": {"Pd": 0.76}}, "ground_state": {"method": "r²SCAN+rVV10", "program": "our DFT code", "energy_above_hull_meV_per_atom": 0, "band_gap_eV": 0.0, "band_gap_with_spin_orbit_eV": 0.0, "magnetic_order": "ferromagnetic"}, "repeats": [{"of": "relaxation and ground state", "report": ["VASP relaxed Tl₂AgPdCl₆ again in r²SCAN+rVV10, from our DFT code's structure but with its own starting spins, with VASP's own PAW files and energies of the elements. Our DFT code's values are in brackets.", "It has space group I4/m, with a = 7.002 Å (7.002 Å), c = 9.990 Å (9.989 Å), and no atom shifted by more than 0.044 Å within the cell.", "Formation energy: −0.941 eV per atom (−0.942).", "Volume: 24.49 Å³ per atom (24.49).", "Gap in r²SCAN+rVV10: 0.00 eV (0.00).", "Net moment: 0.57 μB per formula unit (0.76).", "Largest site moment: 0.38 μB (0.49).", "Magnetism: ferromagnetic, with a net moment of 0.57 μB per formula unit (μ₀M = 0.027 T). The moments within atomic spheres, whose radii are about 0.4 of each atom's shortest bond and so grow with it, are Pd 0.38, Cl1 0.03 μB.", "This is the lowest state found from nine collinear starts. On the structure relaxed from parallel spins, rougher runs with fewer k-points give the states these energies in meV per Pd, by the share of Pd–Pd pairs that are opposed: parallel (0.5 μB on Pd), 0; 2/3 at 7.02 Å (0.2 μB on Pd), +10.5; 7/12 at 7.02 Å (0.3 μB on Pd), +12.8; no moments, +14.9.", "The electrons settled in another state on a coarse k-mesh in HSE06. There our DFT code itself has no gap, and VASP no gap. That isn't counted, and the gap in HSE06 hasn't been repeated."], "run_times": {"this_calculation": ["The learned potential PET-OMat, finite-difference Hessian to precondition DFT's relaxation, 12 runs: from 7 s (20 atoms) to 18 s (40 atoms) on 4 vCPUs, summing to 2.4 min.", "Our DFT code, HSE06 single point with band energies (10 atoms, 2×2×2 k-mesh, bands at 3 k-points, spin-polarised): 73 s on 16 vCPUs (Intel Xeon)."]}}, {"of": "a hybrid functional", "report": ["HSE06 couldn't be repeated in VASP. The electrons settled in another state on a coarse k-mesh in HSE06. There our DFT code itself has no gap, and VASP no gap."], "run_times": {"this_calculation": ["Our DFT code, HSE06 single point with band energies (10 atoms, 2×2×2 k-mesh, bands at 3 k-points, spin-polarised): 73 s on 16 vCPUs (Intel Xeon)."]}}], "notes_on_the_results": {"notes": ["It is a half-metal in HSE06: the minority spin has a gap of 1.62 eV, with the Fermi level about 1.5 eV above the gap's lower edge.", "In r²SCAN+rVV10 it isn't a half-metal."]}, "run_times": {"this_property": ["Our DFT code, HSE06 single point with band energies (10 atoms, 4×4×4 k-mesh, bands at 2 k-points, spin-polarised): 83 s on 16 vCPUs (Intel Xeon).", "Our DFT code, PBEsol+U single point (10 atoms, 2×2×2 k-mesh, spin-polarised): 11 s on 4 vCPUs (Intel Xeon).", "Our DFT code, HSE06 single point (10 atoms, 4×4×4 k-mesh, spin-polarised): 68 s on 16 vCPUs (Intel Xeon).", "Together these used 41 vCPU-minutes."]}}